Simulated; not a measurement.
{"formula": "BaIr3Zn2", "space_group": "P6/mmm", "property": "a calculation that gave no result", "of": {"calculation": "magnetocrystalline anisotropy", "settings": {"functional": "r2SCAN", "self-consistent": false}}, "method": {"name": "magnetocrystalline anisotropy, for the crystal as relaxed in r²SCAN", "program": "dft"}, "caution": "The crystal's structure or ground state is in some doubt; see the notes after the results.", "structure": {"cell": {"a": 5.549, "c": 4.071}, "sites": [["Ba", "1a", 0, 0, 0], ["Ir", "3g", 0.5, 0, 0.5], ["Zn", "2c", "1/3", "2/3", 0]], "relaxed_in": "r²SCAN", "starting_structure": "a calculated one from the Alexandria database"}, "ground_state": {"method": "r²SCAN", "program": "dft", "energy_above_hull_meV_per_atom": 86, "magnetic_order": "ferromagnetic"}, "notes_on_the_results": {"notes": ["The anisotropy is not settled, since spin–orbit coupling cants the spins or mixes the levels too strongly for second variation to hold. Second variation gives K = −2.58 MJ/m³, which isn't given as a value. Spin–orbit coupling is added to the collinear state by second variation. In r²SCAN the spin moments within atomic spheres are Ir 0.19 μB. The net spin moment gives μ₀M = 0.06 T. The finest k-mesh has 11,907 points, with 70 empty bands and a smearing of 0.1 eV.", "The remaining notes are on the crystal's structure and ground state.", "DFT often gives a metal weak moments that the real one lacks, so this one's may not be real.", "The moments vanish in a run with spin–orbit coupling, so the magnetic order that is given may exist only without it."]}, "run_times": {"this_calculation": ["r²SCAN single point with force-theorem magnetic anisotropy (6 atoms, 441 k-points, spin-polarised): 37 s on 4 vCPUs (AMD EPYC).", "r²SCAN single point with force-theorem magnetic anisotropy, 2 runs (6 atoms, 441 k-points, spin-polarised): 49 s (3,528-point k-mesh for the non-self-consistent bands) and 61 s (11,907-point k-mesh for the non-self-consistent bands) on 16 vCPUs.", "pymatgen, Ewald sums of magnetic dipoles: 1 s on 4 vCPUs (AMD EPYC).", "Together these used 32 vCPU-minutes."]}}